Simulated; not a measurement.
{"step": "CH3OH* → CH3O* + H*", "covered_by": "CO*, 8 in the cell, or 7.8 a nm²", "face": "Ir(111)", "about": "Part of a network of reactions for the thermal atomic layer deposition of Ir on itself. The slab was cut from the crystal at rev-vdW-DF2's lattice (a = 3.859 Å), and is 11.1 Å thick, with its lowest 67% of atoms held. In rev-vdW-DF2's tests of this slab with Cl, CO and an adatom, a finer k-mesh than the energies' moved an energy of adsorption by up to 0.02 eV (1.0%), a wider cell (where the site was the same) by 0.05 eV (2.3%), and more held layers by 0.06 eV (2.9%), where the percentages are of those energies' mean size.", "method": "Plane-wave PAW DFT in our DFT code. rev-vdW-DF2 made the structures and vibrations, from starts that learned potentials proposed, and r²SCAN+rVV10, optB88-vdW and RPBE are single points on those structures. optB88-vdW is close kin to rev-vdW-DF2, so their agreement shows little. RPBE has no dispersion, so it binds large fragments too weakly, to the slab and to each other. A star marks what is adsorbed. Energies are electronic, with no zero-point energy unless they say so. PET-MAD ran with D3 dispersion. The slab is Ir96, with its lowest 64 atoms held, in a cell of 1.03 nm² by 27.5 Å, with a dipole correction. Its k-mesh is 2×2 shifted for structures and 3×3 shifted for energies, which are extrapolated from a Gaussian smearing of 0.2 eV. Each energy had a search for lower electronic states. rev-vdW-DF2's also tested for a magnet, and the other methods have spin only where it found one. In a bond or a structure the slab's atoms are marked (s) and the layer's (l), and z is from the slab's highest atom under the layer alone. Atoms count as bonded within 1.22 times the sum of their covalent radii plus 0.1 Å, and hollows of different stacking aren't told apart. Wavenumbers are with the slab held still, so by the reduced mass the stretch of a bond to one of its atoms is too low, by up to about half where that atom is much the lighter. The layer is held still too, so the stretch of a heavy atom's bond to one of its light atoms can be several times too low. The layer's copies are spectators, and whatever the equation names is added to them. Every structure has that same count, which stay whole on the slab but are arranged anew, and its energy is taken against the layer alone, as its own search arranged it, which needn't be the lowest way. What is added can squeeze the spectators into the rest of a small cell, which can cost more than on a wide face at this coverage. Only a metal atom that is added, bare or in a complex, may bond to spectators, and not if one of its ligands is their like. Any other bond to one counts as another species, and so as another step. Whether such a layer would form, or last at a process's temperature, isn't tested here. Each reactant and product is at its lowest found, in a cell of its own with the whole layer.", "the_layer_alone_in_rev-vdW-DF2": {"copies_by_their_bonds": {"C to 1 Ir": 8}}, "search": "The learned potential PET-MAD began 18 scans and 40 guesses with the bonds half made, tried tops in 64 further arrangements of the spectators, and refined the lowest. DFT tried 3 of its lowest paths, and a lower one may exist. Moves between sites, of the spectators too, are taken to be faster than the step.", "known_errors": ["Against 15 barriers of small molecules on Ru, Rh, Ir and NiAl, derived from measurements (three are those of functionals that match molecular beams, one of them RPBE), the mean absolute error was 0.41 eV (46% of the mean size) in rev-vdW-DF2, 0.50 (55%) in r²SCAN+rVV10, 0.35 (39%) in optB88-vdW and 0.16 (18%) in RPBE. On average rev-vdW-DF2 put the 7 from the gas 0.56 eV (77%) too low, the 5 splittings on the surface 0.29 eV (31%) too low and the 3 recombinations 0.28 eV (22%) too high. In rev-vdW-DF2, 29 differences between them of over 0.2 eV (0.87 on average) were 58% off, and 86% had the right sign. So rev-vdW-DF2 missed our pass mark (0.2 eV and 25%, with differences under 50% off and 85% right in sign). RPBE met it. Trends between faces are barely tested. No measured case had a halogen, a precursor or a large ligand, or was on Mo or a silicide.", "That check is of clean faces. Among spectators only two values were checked, water's binding among O on Ru and CO's barrier to burning among O on Rh (with 0.44 of a layer, against the measured 0.5), and the mean absolute error was 0.18 eV (20% of the mean size) in rev-vdW-DF2, 0.33 (37%) in r²SCAN+rVV10, 0.18 (21%) in optB88-vdW and 0.27 (30%) in RPBE. These are too few for a pass.", "A lower arrangement may exist. A fragment that is no step's reactant has seldom had such a start.", "Of 161 random states and tops on covered faces, a search twice as long from another seed found one lower by over 0.1 eV for 29 (18%), by 1.12 eV at most, and only a higher one for 25. It found one for 1 of the 2 that had none.", "In 14 random cases with no spin in the narrower cells, VASP's r²SCAN+rVV10 gave the saddles' heights over their two ends within 0.008 eV of this program's on average (1.0% of their mean size), and 0.04 eV at worst."], "outcome": "The top is a saddle that was converged on DFT's forces, with a negative curvature along its mode. DFT relaxations from its two sides gave the structures before and after it. Those could stop at 0.05 eV/Å, so either may be a shelf and no true minimum.", "top_above_the_reactants_eV": {"covered": {"rev-vdW-DF2": 0.76, "r²SCAN+rVV10": 0.85, "optB88-vdW": 0.81, "RPBE": 0.89, "range": "0.13 eV, 16% of their mean size (0.09 eV without RPBE)"}, "clean": {"rev-vdW-DF2": 0.7, "r²SCAN+rVV10": 0.77, "optB88-vdW": 0.73, "RPBE": 0.81}}, "top_above_the_free_molecule_eV": {"covered": {"rev-vdW-DF2": 0.36, "r²SCAN+rVV10": 0.2, "optB88-vdW": 0.35, "RPBE": 1.56, "range": "1.36 eV, 220% of their mean size (0.16 eV without RPBE)", "signs": "agree"}, "clean": {"rev-vdW-DF2": 0.0, "r²SCAN+rVV10": -0.13, "optB88-vdW": 0.01, "RPBE": 0.77}}, "top_above_the_products_eV": {"covered": {"rev-vdW-DF2": 0.57, "r²SCAN+rVV10": 0.67, "optB88-vdW": 0.6, "RPBE": 0.56, "range": "0.11 eV, 18% of their mean size (0.10 eV without RPBE)"}, "clean": {"rev-vdW-DF2": 0.55, "r²SCAN+rVV10": 0.67, "optB88-vdW": 0.56, "RPBE": 0.44}}, "reaction_energy_eV": {"covered": {"rev-vdW-DF2": 0.19, "r²SCAN+rVV10": 0.18, "optB88-vdW": 0.2, "RPBE": 0.33, "range": "0.15 eV, 67% of their mean size (0.02 eV without RPBE)", "signs": "agree"}, "clean": {"rev-vdW-DF2": 0.16, "r²SCAN+rVV10": 0.09, "optB88-vdW": 0.17, "RPBE": 0.36}}, "rise_of_the_top_from_the_clean_face_eV": {"rev-vdW-DF2": 0.36, "r²SCAN+rVV10": 0.33, "optB88-vdW": 0.34, "RPBE": 0.8, "range": "0.47 eV, 103% of their mean size (0.03 eV without RPBE)", "signs": "agree"}, "rates": {"about": "By transition-state theory, at kT/h over the highest in free energy of the top and the two sides, with no tunnelling, diffusion or count of equivalent paths. Where two fragments meet, a constant is per site, and is to be multiplied by both coverages. The adsorbate's atoms vibrate harmonically on a rigid slab, with imaginary modes and those under 50 cm⁻¹ raised to that, which understates the entropy of what is loosely bound. They leave out the layer's own vibrations and the entropy of its arrangements.", "°C": [200, 300, 400], "forward": {"rev-vdW-DF2_zero_point_change_to_the_top_eV": -0.2, "rev-vdW-DF2_prefactor_over_the_top_at_300_°C_per_s": "2.9e+12", "log10_rate_constant_per_s": {"rev-vdW-DF2": [6.5, 7.5, 8.3], "r²SCAN+rVV10": [5.6, 6.8, 7.7], "optB88-vdW": [6.0, 7.1, 8.0], "RPBE": [5.1, 6.4, 7.4], "range": [1.4, 1.1, 0.9], "range_without_RPBE": [0.9, 0.7, 0.6]}}, "backward": {"rev-vdW-DF2_zero_point_change_to_the_top_eV": -0.08, "rev-vdW-DF2_prefactor_over_the_top_at_300_°C_per_s": "7.3e+12", "log10_rate_constant_per_s": {"rev-vdW-DF2": [7.7, 8.6, 9.3], "r²SCAN+rVV10": [6.6, 7.8, 8.5], "optB88-vdW": [7.3, 8.3, 9.0], "RPBE": [7.7, 8.7, 9.3], "range": [1.1, 0.9, 0.8], "range_without_RPBE": [1.1, 0.8, 0.8]}}, "from_the_gas": {"about": "Of an ideal gas that is trapped at every collision, and then either leaves or takes this step, on 15 sites a nm². It assumes a free way to where the path begins, which may be a ready hole in the layer, so the real chance may be orders of magnitude lower.", "collisions_per_site_and_s_at_10_Pa": [14000.0, 13000.0, 12000.0], "log10_chance_per_collision_if_the_way_in_is_free": {"rev-vdW-DF2": [-6.8, -6.2, -5.8], "r²SCAN+rVV10": [-5.1, -4.8, -4.6], "optB88-vdW": [-6.7, -6.2, -5.8], "RPBE": [-19.6, -16.8, -14.9], "range": [14.5, 12.0, 10.3], "range_without_RPBE": [1.7, 1.4, 1.2]}}}, "in_rev-vdW-DF2": {"apart": {"CH3OH*": "O to 1 Ir", "CH3O*": "O to 2 Ir", "H*": "H to 1 Ir"}, "along_the_path": {"before": {"eV_against_the_top_on_the_structures_mesh": -0.75, "parting_O5–H6_Å": 0.98, "bonded": "O to 1 Ir"}, "top": {"eV_against_the_top_on_the_structures_mesh": 0.0, "parting_O5–H6_Å": 1.51, "bonded": "O to 1 Ir; H to 1 Ir"}, "after": {"eV_against_the_top_on_the_structures_mesh": -0.28, "parting_O5–H6_Å": 2.59, "bonded": "O to 1 Ir; H to 1 Ir"}}, "at_the_top": {"bonds_to_the_slab_Å": {"O5–Ir(s)": [2.09], "H6–Ir(s)": [1.71]}, "own_bonds_Å": {"C1–H2": 1.11, "C1–H3": 1.1, "C1–H4": 1.1, "C1–O5": 1.42}, "bader_charge_e": -0.19, "bader_charges_e": {"C1": 0.49, "H2": -0.0, "H3": 0.03, "H4": 0.05, "O5": -0.92, "H6": 0.17}, "work_function_eV": {"the_layer_alone": 6.23, "with_it": 5.99}, "wavenumbers_cm-1": "735i 87 137 233 244 297 403 703 983 1096 1111 1290 1382 1402 1407 2787 2935 2986", "to_the_nearest_spectators_Å": ["O5–C(l) 2.73", "H6–C(l) 2.83", "H3–O(l) 2.88"], "structure_Å": "C1 0.00 0.00 2.68; H2 -1.05 -0.07 2.31; H3 0.28 1.07 2.73; H4 0.05 -0.44 3.69; O5 0.89 -0.72 1.84; H6 0.20 -1.93 1.26; Ir(s) 1.03 -0.23 -0.19; Ir(s) -0.28 -2.59 -0.24; C(l) 3.57 -0.22 1.82; C(l) 1.16 -4.55 1.80; O(l) 1.18 3.79 2.91"}}, "notes": ["In RPBE the reactant lies above the free molecule at this structure, so barriers and rates from that state mean little there."], "run_times": ["a search for a fragment's layers with the learned potential PET-MAD (136 atoms): 3,047 s on 16 vCPUs (AMD EPYC).", "anneals by molecular dynamics, and relaxations with a learned potential, and not DFT (112 atoms): 83 s on one shared H100.", "relaxations with a learned potential, and not DFT (112 atoms): 2 s on one shared H100.", "rev-vdW-DF2 relaxation of a slab in our DFT code, 5 runs (112 atoms): 79 to 92 s each on 16 vCPUs (AMD EPYC).", "rev-vdW-DF2 single point on a slab in our DFT code, with a search for lower electronic states, 3 runs (112 to 118 atoms): 47 to 1,125 s each on 16 vCPUs (AMD EPYC, Intel Xeon).", "a search for a fragment's poses with the learned potential PET-MAD (102 atoms): 256 s on 16 vCPUs (AMD EPYC).", "a search for a step's saddles with the learned potential PET-MAD, 2 runs (102 to 118 atoms): 408 to 2,295 s each on 16 vCPUs (AMD EPYC).", "a search for a fragment's poses among spectators with the learned potential PET-MAD (118 atoms): 669 s on 16 vCPUs (Intel Xeon).", "rev-vdW-DF2 search for a saddle and its ends in our DFT code, with the learned potential PET-MAD choosing the steps (118 atoms): 1,451 s on 16 vCPUs (Intel Xeon).", "r²SCAN+rVV10 single point on a slab in our DFT code, with a search for lower electronic states, 2 runs (112 to 118 atoms): 311 to 358 s each on 16 vCPUs (AMD EPYC).", "optB88-vdW single point on a slab in our DFT code, with a search for lower electronic states, 2 runs (112 to 118 atoms): 72 to 126 s each on 16 vCPUs (AMD EPYC, Intel Xeon).", "RPBE single point on a slab in our DFT code, with a search for lower electronic states, 2 runs (112 to 118 atoms): 49 to 150 s each on 16 vCPUs (AMD EPYC, Intel Xeon).", "rev-vdW-DF2 force constants of an adsorbate by finite differences in our DFT code (118 atoms): 1,452 s on 16 vCPUs (Intel Xeon)."]}